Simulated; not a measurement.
{"material": "amorphous SiO₂/largely crystalline HfO₂ with an oxide layer of 50% Ta and 50% Zr, at 10.9×10¹⁴ cations/cm²", "family": "thinner and thicker dipole layers between amorphous silica and largely crystalline hafnia", "design": {"dopant": "Ta", "codopant": "Zr", "share": 50, "cations": 12}, "added_cations_1e14_per_cm2": {"Ta": 5.44, "Zr": 5.44}, "method": "Learned potentials made this structure. NEP89 quenched the two films, and PET-MAD relaxed them, and then, with every mass set to 25 u, melted the middle of the stack at 5000 K, held it at 3200 K for 4.5 ps, cooled it to 1400 K in 9 ps and then to 100 K, and relaxed it. r²SCAN at 500 eV (PAW, Γ point, dipole correction) then relaxed it for up to 12 steps, towards 0.12 eV/Å. Atoms tagged 0 stayed where the potentials put them, and those tagged 2 moved as one body. The undoped stacks' and crystalline oxides' values were calculated beforehand in the DFT code, with the same PAW files. A threshold shift is the vacuum step of a blank, which is the same stack with a layer of HfO₂, less this stack's. The blank's layer has as many cations as this one. What HSE06 adds to the blank is taken from a blank with eight. No cell was tested for whether bonds still join the silica to the hafnia.", "check_against_measurements": "At this dose the method failed its check. With La, Al and Y, mean shifts from the blank were 0.37 V off, where predicting no shift gives 0.29, though the three came out in the measured order. From the stack with no layer, which wasn't the check's zero, they were 0.20 V off. The measured values were interpolated or scaled from other doses, and the other elements and quantities are unchecked at this one. Measured with Ta alone, in other stacks: about +0.1 V from a cap of unknown dose (Sato et al., VLSI Symposium 2008). No measured shift was compared for Zr.", "limits": "There is no silicon channel, gate metal or fixed charge, and the layer was put at the interface by hand. The potentials have no explicit long-range electrostatics. PET-MAD's energies favour large dipoles more than r²SCAN's do, so it probably exaggerates differences between layers. The slab's free faces can set its gap. The melt's height is fixed by an assumed volume for each oxide, which the added thickness mostly repeats.", "note": "This is one small glass. Its step scatters from glass to glass by 0.6 to 1.2 V, depending on the layer, so only the mean of many is a prediction. A state's shares are as the DFT code divides it among the atoms, and another division would give other shares.", "zero_of_the_shifts": "The blank only adds HfO₂ to HfO₂, which should shift nothing, yet its vacuum step lies 0.41 ± 0.05 V from that of the stack with no layer, for an unknown cause. So the zero of these shifts is unsure by about that much, and those from the blank were mostly more negative than the measured ones. This layer's mean shift is negative from the blank and positive from the stack with no layer, so the calculation doesn't show which way it moves a threshold.", "threshold_shift_of_all_cells_V": {"mean": -0.177, "standard_error": 0.065, "cells": 128, "mean_from_the_stack_with_no_layer": 0.232}, "r2SCAN": {"vacuum_step_hafnia_less_silica_eV": -1.668, "slab_gap_eV": 4.032, "highest_filled_state_shares": {"O": 0.95, "Si": 0.0, "Hf": 0.03, "Ta": 0.0, "Zr": 0.01}, "lowest_empty_state_shares": {"O": 0.35, "Si": 0.0, "Hf": 0.1, "Ta": 0.38, "Zr": 0.17}, "threshold_shift_V": 0.118, "largest_force_left_eV_per_angstrom": 0.422, "dopants": {"Ta": {"effective_coordination_number": 4.64, "oxygen_bond_angstrom": 1.91, "share_of_its_oxygens_on_Si": 0.15, "share_of_its_oxygens_on_Hf": 0.38}, "Zr": {"effective_coordination_number": 5.63, "oxygen_bond_angstrom": 2.105, "share_of_its_oxygens_on_Si": 0.17, "share_of_its_oxygens_on_Hf": 0.52}}, "Si_O_Si_bridges": 43, "oxygens_on_one_Si": 10, "O_O_bonds": 0}, "structure_from_the_learned_potentials": {"cell_angstrom": [10.5, 10.5, 31.0], "elements": "O Si Si O O O Si O O O O Si O Si Si O Si Si O O O Si Si O O O O O O O O O Si O O O Si Si O O O Si O O O O Si O Si O Si O O O O Si O O Si Si O O Si Si O O Si O Si O O O Hf O O Hf O O Hf O O O Hf Hf Hf O O Hf O O Hf O O Hf O O O Hf O O O O O O Hf Hf O O O O O O O O O O O Hf Hf O O O O O O Hf Hf O O Hf O O Hf Hf Hf O O O O Hf O Hf Hf Hf O O O Ta Ta O Ta O O Ta O Ta O O O O O O O O Zr Ta Zr O Zr O Zr Zr O O O O O Zr O O O O O", "tags": "110111100111101011111011101101111001010000000011000001100111110010010000122122112221122122111222111111122111211212221221112122122211222221111221111111111111111111111111111111111111111", "positions_angstrom": [[1.461, 2.753, 9.846], [0.472, 9.681, 8.805], [0.545, 3.571, 8.826], [8.078, 1.615, 15.842], [10.382, 4.611, 9.918], [8.34, 5.024, 11.786], [4.466, 2.891, 11.333], [4.433, 6.752, 5.24], [5.133, 9.379, 5.736], [8.027, 2.413, 11.776], [4.924, 5.521, 9.471], [9.491, 5.691, 10.798], [3.266, 3.394, 15.33], [8.955, 9.348, 6.876], [4.29, 10.415, 11.736], [5.259, 4.156, 5.296], [8.07, 3.205, 15.718], [7.09, 9.652, 12.884], [8.086, 10.272, 11.782], [4.863, 2.317, 9.826], [7.39, 6.854, 16.05], [8.358, 6.497, 8.13], [1.373, 9.59, 11.718], [5.809, 3.605, 12.014], [3.345, 4.012, 11.412], [4.256, 7.725, 7.677], [8.81, 6.642, 9.672], [0.106, 6.418, 11.664], [6.817, 6.023, 8.053], [4.08, 1.493, 12.126], [0.862, 3.959, 12.497], [7.291, 8.028, 13.054], [5.561, 0.9, 9.354], [9.848, 2.943, 7.852], [9.446, 10.3, 8.09], [3.0, 9.438, 11.829], [4.066, 5.213, 5.674], [0.825, 1.345, 10.285], [5.896, 3.523, 7.706], [5.955, 1.586, 5.78], [10.474, 4.151, 5.563], [6.244, 3.152, 6.16], [1.408, 8.662, 7.913], [2.59, 8.597, 5.672], [10.284, 9.016, 5.951], [8.441, 7.936, 7.45], [7.309, 3.813, 11.408], [9.716, 1.319, 10.258], [6.064, 0.06, 6.394], [7.864, 3.404, 5.973], [1.165, 8.214, 6.38], [2.559, 4.74, 5.226], [1.379, 4.453, 7.729], [7.145, 1.011, 9.689], [1.242, 0.73, 11.705], [1.242, 4.994, 6.178], [0.971, 6.608, 6.209], [2.63, 6.383, 9.542], [7.287, 0.223, 15.858], [8.245, 1.106, 10.859], [4.803, 10.275, 10.221], [7.157, 4.054, 9.814], [9.262, 3.897, 6.638], [3.867, 6.323, 8.467], [1.34, 0.523, 8.978], [5.434, 0.229, 7.894], [4.122, 8.143, 6.079], [0.536, 9.097, 10.362], [6.134, 4.733, 8.767], [9.126, 5.378, 7.28], [7.634, 10.082, 6.237], [3.843, 5.244, 7.273], [0.596, 2.447, 20.625], [5.572, 7.737, 23.957], [5.57, 10.46, 23.764], [9.212, 4.932, 21.647], [9.071, 7.736, 23.956], [7.323, 5.25, 25.719], [6.098, 6.371, 18.006], [5.269, 3.477, 20.412], [9.074, 10.46, 23.764], [0.321, 2.81, 25.768], [9.071, 3.957, 25.345], [7.696, 7.896, 20.659], [3.887, 2.142, 19.871], [3.82, 5.251, 25.719], [9.069, 2.486, 23.956], [4.867, 4.477, 15.237], [3.82, 8.059, 25.771], [7.321, 2.809, 25.774], [8.948, 10.453, 21.59], [0.378, 0.988, 22.125], [3.87, 1.139, 22.067], [9.073, 9.206, 25.347], [0.322, 8.059, 25.77], [0.322, 0.001, 25.721], [7.838, 9.994, 19.941], [2.009, 5.194, 21.585], [3.826, 9.037, 21.668], [10.227, 6.33, 17.853], [7.181, 6.461, 22.083], [7.355, 9.144, 22.255], [2.742, 9.376, 18.228], [0.32, 5.251, 25.719], [2.072, 3.956, 25.345], [5.718, 10.238, 21.672], [3.839, 5.924, 22.136], [5.077, 8.362, 14.981], [7.321, 10.499, 25.721], [9.608, 8.575, 21.088], [5.036, 0.476, 19.805], [9.073, 5.21, 23.761], [0.25, 3.696, 22.132], [2.072, 10.459, 23.764], [5.572, 5.211, 23.763], [5.572, 2.486, 23.958], [7.298, 1.183, 22.002], [5.572, 3.957, 25.346], [7.321, 6.622, 24.245], [5.513, 5.735, 13.819], [1.134, 3.586, 17.703], [2.353, 6.666, 20.069], [2.072, 2.485, 23.956], [9.344, 3.304, 19.729], [3.821, 2.81, 25.772], [3.821, 1.37, 24.247], [5.65, 5.191, 21.544], [7.322, 8.058, 25.773], [2.07, 5.21, 23.762], [2.072, 9.206, 25.346], [6.973, 1.521, 18.482], [10.122, 0.718, 19.826], [0.32, 6.621, 24.244], [5.572, 9.207, 25.347], [0.32, 1.371, 24.246], [2.071, 7.737, 23.954], [3.821, 0.0, 25.722], [2.417, 8.18, 15.448], [10.08, 7.91, 15.252], [2.313, 10.324, 21.76], [5.176, 6.3, 19.822], [7.32, 1.371, 24.247], [3.821, 6.622, 24.245], [0.299, 7.252, 19.978], [7.003, 4.699, 18.531], [5.518, 9.876, 12.634], [2.383, 6.588, 12.961], [10.175, 4.483, 18.249], [0.204, 3.968, 14.171], [0.779, 8.89, 13.028], [2.321, 2.174, 16.46], [0.996, 0.911, 17.368], [6.528, 3.634, 15.702], [6.366, 7.218, 14.49], [2.104, 1.001, 20.034], [1.229, 7.466, 14.243], [7.454, 4.002, 21.512], [0.734, 5.611, 14.848], [3.105, 0.604, 15.821], [1.542, 9.014, 20.411], [5.777, 0.059, 16.488], [4.791, 5.811, 16.599], [5.771, 8.682, 20.274], [8.931, 6.293, 20.185], [3.762, 8.116, 19.77], [0.958, 10.246, 18.769], [7.209, 3.059, 19.582], [2.469, 3.384, 20.771], [6.481, 9.976, 18.525], [0.538, 5.02, 19.984], [9.096, 7.902, 16.91], [1.985, 5.51, 11.33], [7.413, 10.211, 14.347], [10.38, 8.729, 18.389], [0.842, 2.549, 15.168], [3.503, 2.394, 17.97], [8.957, 3.852, 16.922], [3.853, 9.336, 16.378], [7.528, 7.762, 18.52], [8.088, 9.723, 16.876], [4.955, 8.328, 17.912], [8.809, 3.73, 14.357], [0.386, 6.425, 22.078]]}, "structure_after_r2SCAN": {"cell_angstrom": [10.5, 10.5, 31.0], "elements": "O Si Si O O O Si O O O O Si O Si Si O Si Si O O O Si Si O O O O O O O O O Si O O O Si Si O O O Si O O O O Si O Si O Si O O O O Si O O Si Si O O Si Si O O Si O Si O O O Hf O O Hf O O Hf O O O Hf Hf Hf O O Hf O O Hf O O Hf O O O Hf O O O O O O Hf Hf O O O O O O O O O O O Hf Hf O O O O O O Hf Hf O O Hf O O Hf Hf Hf O O O O Hf O Hf Hf Hf O O O Ta Ta O Ta O O Ta O Ta O O O O O O O O Zr Ta Zr O Zr O Zr Zr O O O O O Zr O O O O O", "tags": "110111100111101011111011101101111001010000000011000001100111110010010000122122112221122122111222111111122111211212221221112122122211222221111221111111111111111111111111111111111111111", "positions_angstrom": [[1.485, 2.756, 9.822], [0.481, 9.687, 8.798], [0.545, 3.571, 8.826], [8.176, 1.239, 15.286], [10.409, 4.62, 9.925], [8.344, 4.999, 11.791], [4.489, 2.835, 11.306], [4.433, 6.752, 5.24], [5.133, 9.379, 5.736], [8.041, 2.397, 11.76], [4.924, 5.524, 9.469], [9.497, 5.687, 10.822], [3.599, 3.127, 15.135], [8.955, 9.348, 6.876], [4.398, 10.392, 11.771], [5.259, 4.156, 5.296], [8.304, 2.815, 15.632], [7.116, 9.445, 12.726], [8.085, 10.259, 11.745], [4.892, 2.252, 9.811], [7.567, 6.748, 15.913], [8.358, 6.497, 8.13], [1.477, 9.562, 11.674], [5.819, 3.544, 12.001], [3.376, 3.958, 11.332], [4.256, 7.725, 7.677], [8.829, 6.628, 9.675], [0.119, 6.366, 11.729], [6.817, 6.023, 8.053], [4.089, 1.458, 12.102], [0.875, 3.805, 12.349], [7.141, 7.831, 12.538], [5.649, 0.869, 9.353], [9.848, 2.943, 7.852], [9.446, 10.3, 8.09], [3.11, 9.41, 11.749], [4.066, 5.213, 5.674], [0.881, 1.339, 10.286], [5.896, 3.523, 7.706], [5.955, 1.586, 5.78], [10.474, 4.151, 5.563], [6.244, 3.152, 6.16], [1.408, 8.662, 7.913], [2.59, 8.597, 5.672], [10.284, 9.016, 5.951], [8.441, 7.936, 7.45], [7.312, 3.795, 11.399], [9.773, 1.31, 10.292], [6.064, 0.06, 6.394], [7.864, 3.404, 5.973], [1.165, 8.214, 6.38], [2.559, 4.74, 5.226], [1.379, 4.453, 7.729], [7.244, 1.052, 9.608], [1.338, 0.701, 11.681], [1.242, 4.994, 6.178], [0.971, 6.608, 6.209], [2.606, 6.365, 9.499], [7.522, -0.17, 15.646], [8.284, 1.102, 10.837], [5.075, 10.209, 10.318], [7.153, 4.051, 9.812], [9.262, 3.897, 6.638], [3.867, 6.323, 8.467], [1.359, 0.524, 8.961], [5.434, 0.229, 7.894], [4.122, 8.143, 6.079], [0.581, 9.092, 10.348], [6.134, 4.733, 8.767], [9.126, 5.378, 7.28], [7.634, 10.082, 6.237], [3.843, 5.244, 7.273], [0.935, 2.202, 20.445], [5.916, 7.518, 23.778], [5.914, 10.242, 23.585], [9.528, 4.712, 21.45], [9.415, 7.518, 23.777], [7.667, 5.032, 25.539], [6.382, 6.19, 17.818], [5.625, 3.259, 20.139], [9.418, 10.241, 23.585], [0.665, 2.591, 25.589], [9.415, 3.739, 25.166], [8.004, 7.679, 20.505], [4.237, 1.908, 19.627], [4.164, 5.032, 25.54], [9.413, 2.267, 23.777], [5.196, 4.219, 15.189], [4.164, 7.84, 25.592], [7.665, 2.59, 25.595], [9.264, 10.257, 21.426], [0.724, 0.789, 21.95], [4.221, 0.949, 21.881], [9.417, 8.988, 25.168], [0.666, 7.84, 25.591], [0.666, -0.217, 25.542], [8.033, 9.882, 19.849], [2.354, 4.945, 21.379], [4.162, 8.82, 21.545], [10.261, 5.928, 17.39], [7.533, 6.21, 21.902], [7.681, 8.916, 22.11], [3.026, 9.118, 18.068], [0.664, 5.033, 25.54], [2.416, 3.738, 25.166], [6.068, 10.03, 21.491], [4.177, 5.635, 21.957], [5.196, 7.979, 14.827], [7.665, 10.281, 25.542], [9.908, 8.399, 20.92], [5.202, 0.131, 19.604], [9.417, 4.992, 23.582], [0.619, 3.52, 21.905], [2.416, 10.241, 23.585], [5.916, 4.992, 23.583], [5.916, 2.267, 23.779], [7.624, 0.974, 21.882], [5.916, 3.739, 25.166], [7.665, 6.403, 24.066], [5.906, 5.486, 13.819], [1.429, 3.344, 17.439], [2.702, 6.463, 19.945], [2.416, 2.266, 23.777], [9.695, 3.08, 19.624], [4.165, 2.591, 25.592], [4.165, 1.152, 24.068], [5.991, 4.948, 21.34], [7.666, 7.84, 25.593], [2.414, 4.992, 23.583], [2.416, 8.988, 25.167], [7.059, 1.339, 18.301], [10.426, 0.463, 19.648], [0.664, 6.402, 24.065], [5.916, 8.988, 25.168], [0.664, 1.152, 24.066], [2.415, 7.518, 23.775], [4.165, -0.218, 25.543], [2.528, 7.98, 15.321], [10.164, 7.647, 15.023], [2.676, 10.133, 21.586], [5.532, 6.085, 19.681], [7.664, 1.152, 24.068], [4.165, 6.403, 24.065], [0.651, 7.064, 19.91], [7.459, 4.622, 18.36], [5.588, 9.981, 12.81], [2.522, 6.501, 12.774], [10.459, 4.196, 18.037], [0.427, 3.762, 14.089], [0.928, 8.837, 12.985], [2.622, 1.903, 16.228], [1.31, 0.63, 17.186], [6.794, 3.332, 15.764], [6.643, 7.094, 14.261], [2.425, 0.77, 19.824], [1.35, 7.303, 14.08], [7.786, 3.77, 21.267], [1.015, 5.397, 14.72], [3.386, 0.319, 15.589], [1.867, 8.809, 20.283], [6.03, -0.297, 16.291], [4.972, 5.426, 16.64], [6.09, 8.442, 20.134], [9.291, 6.117, 20.016], [4.099, 7.922, 19.634], [1.258, 9.985, 18.598], [7.57, 2.9, 19.287], [2.801, 3.157, 20.523], [6.74, 9.751, 18.363], [0.869, 4.867, 19.692], [9.329, 7.673, 16.764], [1.991, 5.406, 11.22], [7.629, 9.432, 14.292], [10.744, 8.384, 18.222], [1.152, 2.282, 14.94], [3.79, 2.133, 17.748], [9.179, 3.14, 16.967], [4.061, 9.047, 16.21], [7.818, 7.616, 18.382], [8.411, 9.588, 16.787], [5.241, 8.077, 17.759], [9.047, 3.568, 14.382], [0.731, 6.206, 21.892]]}, "run_times": ["melt and quench of 2 cells with the learned potential PET-MAD, 64 runs (183 atoms): 2,191 to 5,471 s each on 4 vCPUs (AMD EPYC, Intel Xeon).", "r²SCAN relaxation, 128 runs (183 atoms): 156 to 1,100 s each on 16 vCPUs (AMD EPYC, Intel Xeon).", "HSE06 single point, 4 runs (183 atoms): 549 to 808 s each on 16 vCPUs (AMD EPYC)."]}